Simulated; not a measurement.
{"formula": "BaCaGa2", "space_group": "Pnma", "property": "electric field gradients and quadrupole couplings", "method": {"name": "r²SCAN", "program": "dft", "known_error": "In our tests on 74 crystals, 83 quadrupole couplings of various elements lay typically 10% from the measured ones, and within 25% four times in five, though small ones can be far off."}, "notes": ["The gradients are for atoms at rest. Vzz is the tensor's principal value of largest size. A coupling is the size of eQVzz/h, for the isotope's tabulated quadrupole moment Q (Stone, IAEA, INDC(NDS)-0833, 2021)."], "caution": "Some of these results are doubtful; see the notes after them.", "structure": {"cell": {"a": 8.317, "b": 7.397, "c": 8.348}, "sites": [["Ba", "4c", 0.0256, 0.25, 0.1722], ["Ca", "4c", 0.1787, 0.25, 0.6743], ["Ga", "8d", 0.1369, 0.5782, 0.4529]], "relaxed_in": "r²SCAN", "starting_structure": "a calculated one from the Alexandria database"}, "values": {"sites": {"Ba": {"Vzz_1e21_V_per_m2": 6.41, "asymmetry": 0.69, "isotope": "137Ba", "quadrupole_coupling_size_MHz": 36.6, "highest_NQR_line_MHz": 19.7}, "Ca": {"Vzz_1e21_V_per_m2": 3.25, "asymmetry": 0.75, "isotope": "43Ca", "quadrupole_coupling_size_MHz": 3.2, "highest_NQR_line_MHz": 0.646}, "Ga": {"Vzz_1e21_V_per_m2": 5.59, "asymmetry": 0.71, "Vzz_axis": "at 89° to its shortest bond (to Ga)", "isotope": "69Ga", "quadrupole_coupling_size_MHz": 23.1, "highest_NQR_line_MHz": 12.5}}}, "ground_state": {"method": "r²SCAN", "program": "dft", "energy_above_hull_meV_per_atom": 29, "magnetic_order": "none"}, "notes_on_the_results": {"notes": ["By Löwdin's projections, Ga's p orbital along the axis of Vzz holds 0.78 electrons, and the two across it 0.83 each on average. These counts move charge from anions to cations, so they compare only between sites with like neighbours, and to about 0.03 electron. In our tests an imbalance of under 0.2 electron followed the gradient poorly.", "At Ba and Ca, a coarser mesh of k-points may change the gradient by up to a quarter, or by 0.04 × 10²¹ V/m² where it is small."]}, "run_times": {"this_property": ["r²SCAN single point with electric field gradients, 2 runs (16 atoms): 16 s (180 k-points) and 25 s (360 k-points) on 16 vCPUs (AMD EPYC).", "r²SCAN single point (16 atoms, 180 k-points): 24 s on 16 vCPUs (AMD EPYC).", "Together these used 17 vCPU-minutes."]}}